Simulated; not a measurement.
{"formula": "Rb4Ce3InS8", "space_group": "R-3m", "property": "a calculation that gave no result", "of": {"calculation": "magnetocrystalline anisotropy", "settings": {"functional": "r2SCAN", "self-consistent": false}}, "method": {"name": "magnetocrystalline anisotropy, for the crystal as relaxed in r²SCAN+rVV10", "program": "dft"}, "notes": ["The remaining notes are on the crystal's structure and ground state.", "r²SCAN leaves the 4f electron of trivalent Ce at the Fermi level, which can make an insulator a metal. A partly filled 4f shell has several states in r²SCAN, and a calculation can end in one that is up to 0.1 eV per atom above the lowest.", "r²SCAN+rVV10 can give a metal moments that are too large, or that the real one lacks, and can choose the wrong order."], "caution": "The crystal's structure or ground state is in some doubt; see the notes after the results.", "structure": {"cell": {"a": 8.316, "c": 22.867}, "sites": [["Rb", "3a", 0, 0, 0], ["Rb", "9e", 0.5, 0, 0], ["Ce", "9d", 0.5, 0, 0.5], ["In", "3b", 0, 0, 0.5], ["S", "6c", 0, 0, 0.2335], ["S", "18h", 0.1731, 0.8269, 0.1013]], "relaxed_in": "r²SCAN+rVV10", "starting_structure": "a calculated one from the Alexandria database"}, "ground_state": {"method": "r²SCAN+rVV10", "program": "dft", "energy_above_hull_meV_per_atom": 50, "magnetic_order": "ferromagnetic", "kind_of_order_is_decided_in_this_method": false}, "notes_on_the_results": {"notes": ["The anisotropy is not settled, since the spins' response to spin–orbit coupling could not be solved.", "The remaining notes are on the crystal's structure and ground state.", "The magnetic order is undecided, since the lowest states are too close to rank with confidence."]}, "run_times": {"this_calculation": ["r²SCAN single point with force-theorem magnetic anisotropy, stopped by an error (16 atoms, 108 k-points, spin-polarised): 5.2 min on 16 vCPUs (Intel Xeon)."]}}